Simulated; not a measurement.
{"formula": "LaTeCl", "space_group": "P4/nmm", "property": "refractive index and optical absorption", "method": {"name": "r²SCAN+rVV10 by independent particles, moved to HSE06's gap, without excitons, local fields, phonons or spin–orbit coupling", "program": "dft", "known_error": "In our tests on 54 crystals with direct gaps over 1.2 eV, it missed the refractive index measured below the gap by 3% on average, while Abbe numbers were about a quarter too high, and absorption near the edge was often only half the measured."}, "notes": ["If p, d or f levels of Te form a band edge, spin–orbit coupling mixes them, which can brighten a weak or forbidden transition, though not one that parity forbids, and can shrink the spread between polarisations. r²SCAN+rVV10 misplaces the f levels of La, so the transitions from or to them are unreliable.", "The onsets share the error of HSE06's gap. In our tests on 150 semiconductors to which it gave 1 to 4 eV, HSE06 missed the measured gap by 0.3 eV on average, and was up to about 1 eV too narrow in ionic ones.", "The remaining notes are on the crystal's structure and ground state.", "With spin–orbit coupling a gap in r²SCAN+rVV10 is usually too narrow, so it needn't be nearer the real one than the gap without."], "caution": "Some of these results are doubtful; see the notes after them.", "structure": {"origin_choice": 2, "cell": {"a": 4.535, "c": 8.274}, "sites": [["La", "2c", 0.25, 0.25, 0.241], ["Te", "2c", 0.25, 0.25, 0.6389], ["Cl", "2a", 0.75, 0.25, 0]], "relaxed_in": "r²SCAN+rVV10", "starting_structure": "a calculated one from the Materials Project"}, "values": {"refractive_index_at_long_wavelengths": 2.73, "electronic_permittivity": 7.44, "refractive_index_at_589_nm": 3.05, "refractive_index_at_589_nm_by_polarisation": {"across c": 3.14, "along c": 2.86}, "birefringence_at_long_wavelengths": 0.167, "birefringence_at_589_nm": 0.283, "abbe_number": null, "onset_of_direct_absorption_at_1_per_μm_eV": 1.78, "onset_above_band_gap_eV": 0.58, "onset_of_direct_absorption_at_10_per_μm_eV": 2.8, "direct_absorption_at_589_nm_per_μm": 1.6, "efficiency_of_an_ideal_solar_cell_0.5_μm_thick_by_direct_absorption_percent": 18.9}, "ground_state": {"method": "r²SCAN+rVV10", "program": "dft", "energy_above_hull_meV_per_atom": 0, "magnetic_order": "none"}, "notes_on_the_results": {"notes": ["Every transition is moved up by 0.30 eV, which makes the least direct gap 1.20 eV, as in HSE06. That is also its band gap.", "The transition across r²SCAN+rVV10's least direct gap, at Γ, is forbidden or nearly so: its Kane energy 2|p|²/m is under 0.01 eV. The first transition at that point whose mean Kane energy is 1 eV or more lies 1.24 eV higher.", "Direct absorption that is under 1 per μm, but can still matter in a thick piece, begins at the least direct gap of 1.20 eV.", "Some polarisation reaches 1 per μm at 1.70 eV, and at 2.46 eV all of them do, a spread of 0.76 eV. By axis, it is first reached at 1.70 eV across c and 2.46 eV along c.", "Up to 8 eV, the mean ε₂, smoothed, has peaks of 8.3 at 3.9 eV and 12 at 5.6 eV.", "Light of 589 nm lies above the direct gap, so the index there is the real part of a complex one, which we haven't tested and which can change fast with the wavelength. The mean index rises by 0.2700 from 656 to 486 nm, for an Abbe number of 7.6, which doesn't count, since the crystal absorbs at or near those wavelengths.", "Sunlight (AM1.5G) offers 40.0 mA/cm² above the band gap of 1.20 eV, of which a film 500 nm thick on a mirror, with no reflection at its front, absorbs 23.1. With only the radiative loss of a perfect absorber with that gap, a film's efficiency would be 18.9%.", "Spin–orbit coupling, which is left out, narrows the least direct gap by 0.31 eV, and may move the onsets by as much. The absorption at 589 nm could then be much stronger. A solar cell's efficiency could be far from this one.", "The remaining notes are on the crystal's structure and ground state.", "At its size, the gap in r²SCAN+rVV10 is typically 20 to 40% too narrow, by our tests, and can be under half the real one."]}, "run_times": {"this_property": ["HSE06 single point (6 atoms, 108 k-points): 28 s on 16 vCPUs (AMD EPYC).", "r²SCAN+rVV10 single point with independent-particle optics, 2 runs (6 atoms, 192 k-points): 9 s (1 k-point for the optics, 34 empty bands) and 1.9 min (55 empty bands) on 4 vCPUs (AMD EPYC).", "Together these used 16 vCPU-minutes."]}}